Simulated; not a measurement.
{"formula": "La2MnZnN", "space_group": "P4/mmm", "property": "Bader charges", "method": {"name": "r²SCAN, with Bader's analysis of the density", "program": "our DFT code", "known_error": "In our tests on over 100 crystals, our DFT code's and VASP's mean charges of an element differed by 0.01 e in the median, and by about 0.3 e at most, in perchlorates, where our DFT code's match a calculation with all the electrons."}, "notes": ["A Bader charge is not an oxidation state: in a salt it's usually smaller, and in an alloy it also counts how the atoms share the space.", "Our own script averages the atoms' charges, and gives any maximum of the density on a bond between two like atoms of a non-metal or metalloid to those atoms.", "Electrons between the atoms, as in an electride, count as an atom's unless the density has a maximum there.", "The remaining notes are on the crystal's structure and ground state.", "r²SCAN can give a metal moments that are too large, or that the real one lacks, and can choose the wrong order."], "values": {"mean_charges_e": {"La": 1.32, "Mn": 0.22, "Zn": -1.13, "N": -1.74}, "mean_basin_volumes_Å3": {"La": 23.6, "Mn": 18.7, "Zn": 27.4, "N": 13.3}}, "structure": {"cell": {"a": 5.284, "c": 3.812}, "sites": [["La", "2e", 0, 0.5, 0.5], ["Mn", "1a", 0, 0, 0], ["Zn", "1c", 0.5, 0.5, 0], ["N", "1b", 0, 0, 0.5]], "relaxed_in": "r²SCAN", "starting_structure": "a calculated one from the Alexandria database"}, "ground_state": {"method": "r²SCAN", "program": "our DFT code", "energy_above_hull_meV_per_atom": 2, "magnetic_order": "antiferromagnetic"}, "run_times": {"this_property": ["Our DFT code, r²SCAN single point with Bader charges (10 atoms, 400 k-points, spin-polarised): 44 s on 4 vCPUs (Intel Xeon)."]}}